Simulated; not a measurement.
{"series": "A free film of a compound in the phase polar orthorhombic (Pca2₁) with (111) faces, 4 layers of cations thick, in a 1×2 cell, at its crystal's own lattice, with 1 × (O²⁻ added on the polarisation's positive face and O²⁻ taken off on its negative one) in the cell", "what_changes": "the compound", "about": "These values are gathered from the members' own records, and the series may have further members that aren't given here. A pair of members is compared in the methods that have both. The methods disagree on it if two put it in opposite orders, each by more than any stated margin, and it's otherwise too close to tell if one is within that margin. Signs are counted likewise. A percentage is null where the mean size is within the margin. Agreement between methods doesn't show that they're right.", "quantities": [{"quantity": "the mean surface energy of its two faces, in J/m²", "methods_and_checks": ["Single points, in VASP unless another code is named, on r²SCAN+rVV10 structures that the learned potential PET-MAD searched, at 0 K with static nuclei. One-shot HSE06 is HSE06's energy and levels on r²SCAN+rVV10's orbitals, without self-consistency. It hasn't been checked against measurements. A search with twice the effort, from another seed, found a lower form, by over 0.02 J/m², in 3 of 34 films with an ending or moved ions that keep their phase. The largest gain was 0.09 J/m², or 8% of their mean surface energy. The records give the forms so found, but a film with no such start may have missed as much."], "members": [{"member": "HfO2", "r²SCAN+rVV10": 1.683, "r²SCAN": 1.429, "PBEsol": 1.339, "LDA": 1.585, "one-shot HSE06": 1.296}, {"member": "ZrO2", "r²SCAN+rVV10": 1.517, "r²SCAN": 1.284, "PBEsol": 1.223, "LDA": 1.463, "one-shot HSE06": 1.19}, {"member": "Hf0.5Zr0.5O2", "r²SCAN+rVV10": 1.601, "r²SCAN": 1.355, "PBEsol": 1.287, "LDA": 1.538, "one-shot HSE06": 1.247}], "agreement": {"margin": 0.02, "all methods": {"on_each_member's_sign": {"agree": 3, "disagree": 0}, "on_each_pair's_order": {"agree": 3, "disagree": 0}}, "r²SCAN against r²SCAN+rVV10": {"on_each_member's_sign": {"agree": 3, "disagree": 0}, "on_each_pair's_order": {"agree": 3, "disagree": 0}, "mean_difference": -0.244, "mean_absolute_difference_as_percent_of_the_mean_size": 15.3, "mean_absolute_difference_in_changes_between_members_as_percent_of_their_mean_size": 12.7}, "PBEsol against r²SCAN+rVV10": {"on_each_member's_sign": {"agree": 3, "disagree": 0}, "on_each_pair's_order": {"agree": 3, "disagree": 0}, "mean_difference": -0.317, "mean_absolute_difference_as_percent_of_the_mean_size": 19.8, "mean_absolute_difference_in_changes_between_members_as_percent_of_their_mean_size": 30.1}, "LDA against r²SCAN+rVV10": {"on_each_member's_sign": {"agree": 3, "disagree": 0}, "on_each_pair's_order": {"agree": 3, "disagree": 0}, "mean_difference": -0.0717, "mean_absolute_difference_as_percent_of_the_mean_size": 4.5, "mean_absolute_difference_in_changes_between_members_as_percent_of_their_mean_size": 26.5}, "one-shot HSE06 against r²SCAN+rVV10": {"on_each_member's_sign": {"agree": 3, "disagree": 0}, "on_each_pair's_order": {"agree": 3, "disagree": 0}, "mean_difference": -0.356, "mean_absolute_difference_as_percent_of_the_mean_size": 22.2, "mean_absolute_difference_in_changes_between_members_as_percent_of_their_mean_size": 36.1}}}, {"quantity": "the film's energy over the compound's usual crystal, in meV per cation", "methods_and_checks": ["Single points, in VASP unless another code is named, on r²SCAN+rVV10 structures that the learned potential PET-MAD searched, at 0 K with static nuclei. One-shot HSE06 is HSE06's energy and levels on r²SCAN+rVV10's orbitals, without self-consistency. It hasn't been checked against measurements. A search with twice the effort, from another seed, found a lower form, by over 0.02 J/m², in 3 of 34 films with an ending or moved ions that keep their phase. The largest gain was 0.09 J/m², or 8% of their mean surface energy. The records give the forms so found, but a film with no such start may have missed as much."], "members": [{"member": "HfO2", "r²SCAN+rVV10": 634.4, "r²SCAN": 562.3, "PBEsol": 529.1, "LDA": 604.0, "one-shot HSE06": 525.9}, {"member": "ZrO2", "r²SCAN+rVV10": 576.2, "r²SCAN": 508.4, "PBEsol": 488.9, "LDA": 562.3, "one-shot HSE06": 487.4}, {"member": "Hf0.5Zr0.5O2", "r²SCAN+rVV10": 605.4, "r²SCAN": 534.6, "PBEsol": 511.1, "LDA": 588.0, "one-shot HSE06": 507.7}], "agreement": {"margin": 3.0, "all methods": {"on_each_member's_sign": {"agree": 3, "disagree": 0}, "on_each_pair's_order": {"agree": 3, "disagree": 0}}, "r²SCAN against r²SCAN+rVV10": {"on_each_member's_sign": {"agree": 3, "disagree": 0}, "on_each_pair's_order": {"agree": 3, "disagree": 0}, "mean_difference": -70.2, "mean_absolute_difference_as_percent_of_the_mean_size": 11.6, "mean_absolute_difference_in_changes_between_members_as_percent_of_their_mean_size": 7.4}, "PBEsol against r²SCAN+rVV10": {"on_each_member's_sign": {"agree": 3, "disagree": 0}, "on_each_pair's_order": {"agree": 3, "disagree": 0}, "mean_difference": -95.6, "mean_absolute_difference_as_percent_of_the_mean_size": 15.8, "mean_absolute_difference_in_changes_between_members_as_percent_of_their_mean_size": 30.9}, "LDA against r²SCAN+rVV10": {"on_each_member's_sign": {"agree": 3, "disagree": 0}, "on_each_pair's_order": {"agree": 3, "disagree": 0}, "mean_difference": -20.6, "mean_absolute_difference_as_percent_of_the_mean_size": 3.4, "mean_absolute_difference_in_changes_between_members_as_percent_of_their_mean_size": 28.4}, "one-shot HSE06 against r²SCAN+rVV10": {"on_each_member's_sign": {"agree": 3, "disagree": 0}, "on_each_pair's_order": {"agree": 3, "disagree": 0}, "mean_difference": -98.3, "mean_absolute_difference_as_percent_of_the_mean_size": 16.2, "mean_absolute_difference_in_changes_between_members_as_percent_of_their_mean_size": 33.8}}}, {"quantity": "the film's gap, in eV", "methods_and_checks": ["Single points, in VASP unless another code is named, on r²SCAN+rVV10 structures that the learned potential PET-MAD searched, at 0 K with static nuclei. One-shot HSE06 is HSE06's energy and levels on r²SCAN+rVV10's orbitals, without self-consistency. The crystals' ionisation energies in HSE06, one-shot or self-consistent, against 9 from photoemission on oxides and GaN: 7% off on average (our mark is 10%), and 3 are too large in size; the changes between them are 71% off (mark 50%), and 24 of 27 go the right way. This missed our marks. A search with twice the effort, from another seed, found a lower form, by over 0.02 J/m², in 3 of 34 films with an ending or moved ions that keep their phase. The largest gain was 0.09 J/m², or 8% of their mean surface energy. The records give the forms so found, but a film with no such start may have missed as much. One-shot gaps are wider than self-consistent ones by 10% in TiO2, 32% in CeO2, and within 5% of them in our other compounds that had both."], "members": [{"member": "HfO2", "r²SCAN+rVV10": 4.34, "one-shot HSE06": 5.57}, {"member": "ZrO2", "r²SCAN+rVV10": 3.93, "one-shot HSE06": 5.13}, {"member": "Hf0.5Zr0.5O2", "r²SCAN+rVV10": 4.22, "one-shot HSE06": 5.43}], "agreement": {"margin": 0.05, "one-shot HSE06 against r²SCAN+rVV10": {"on_each_member's_sign": {"agree": 3, "disagree": 0}, "on_each_pair's_order": {"agree": 3, "disagree": 0}, "mean_difference": 1.21, "mean_absolute_difference_as_percent_of_the_mean_size": 29.1, "mean_absolute_difference_in_changes_between_members_as_percent_of_their_mean_size": 7.3}}}, {"quantity": "the crystal's ionisation energy through the film's faces, as their mean, in eV", "methods_and_checks": ["Single points, in VASP unless another code is named, on r²SCAN+rVV10 structures that the learned potential PET-MAD searched, at 0 K with static nuclei. One-shot HSE06 is HSE06's energy and levels on r²SCAN+rVV10's orbitals, without self-consistency. The crystals' ionisation energies in HSE06, one-shot or self-consistent, against 9 from photoemission on oxides and GaN: 7% off on average (our mark is 10%), and 3 are too large in size; the changes between them are 71% off (mark 50%), and 24 of 27 go the right way. This missed our marks. A search with twice the effort, from another seed, found a lower form, by over 0.02 J/m², in 3 of 34 films with an ending or moved ions that keep their phase. The largest gain was 0.09 J/m², or 8% of their mean surface energy. The records give the forms so found, but a film with no such start may have missed as much. One-shot gaps are wider than self-consistent ones by 10% in TiO2, 32% in CeO2, and within 5% of them in our other compounds that had both."], "members": [{"member": "HfO2", "r²SCAN+rVV10": 7.46, "one-shot HSE06": 8.21}, {"member": "ZrO2", "r²SCAN+rVV10": 7.25, "one-shot HSE06": 8.0}, {"member": "Hf0.5Zr0.5O2", "r²SCAN+rVV10": 7.23, "one-shot HSE06": 7.98}], "agreement": {"margin": 0.05, "one-shot HSE06 against r²SCAN+rVV10": {"on_each_member's_sign": {"agree": 3, "disagree": 0}, "on_each_pair's_order": {"agree": 2, "disagree": 0, "too_close_to_tell": 1}, "mean_difference": 0.75, "mean_absolute_difference_as_percent_of_the_mean_size": 10.3, "mean_absolute_difference_in_changes_between_members_as_percent_of_their_mean_size": 0.0}}}, {"quantity": "the energy of the change from the bare film, in eV for each pair of charges", "methods_and_checks": ["Single points, in VASP unless another code is named, on r²SCAN+rVV10 structures that the learned potential PET-MAD searched, at 0 K with static nuclei. One-shot HSE06 is HSE06's energy and levels on r²SCAN+rVV10's orbitals, without self-consistency. It hasn't been checked against measurements. A search with twice the effort, from another seed, found a lower form, by over 0.02 J/m², in 3 of 34 films with an ending or moved ions that keep their phase. The largest gain was 0.09 J/m², or 8% of their mean surface energy. The records give the forms so found, but a film with no such start may have missed as much."], "members": [{"member": "HfO2", "r²SCAN+rVV10": -0.453, "r²SCAN": -0.41, "PBEsol": -0.529, "LDA": -0.534, "one-shot HSE06": -0.326}, {"member": "ZrO2", "r²SCAN+rVV10": -0.455, "r²SCAN": -0.403, "PBEsol": -0.441, "LDA": -0.468, "one-shot HSE06": -0.326}, {"member": "Hf0.5Zr0.5O2", "r²SCAN+rVV10": -0.333, "r²SCAN": -0.326, "PBEsol": -0.388, "LDA": -0.28, "one-shot HSE06": -0.248}], "agreement": {"margin": 0.03, "all methods": {"on_each_member's_sign": {"agree": 3, "disagree": 0}, "on_each_pair's_order": {"agree": 2, "disagree": 0, "too_close_to_tell": 1}}, "r²SCAN against r²SCAN+rVV10": {"on_each_member's_sign": {"agree": 3, "disagree": 0}, "on_each_pair's_order": {"agree": 2, "disagree": 0, "too_close_to_tell": 1}, "mean_difference": 0.034, "mean_absolute_difference_as_percent_of_the_mean_size": 8.2, "mean_absolute_difference_in_changes_between_members_as_percent_of_their_mean_size": 36.9}, "PBEsol against r²SCAN+rVV10": {"on_each_member's_sign": {"agree": 3, "disagree": 0}, "on_each_pair's_order": {"agree": 2, "disagree": 0, "too_close_to_tell": 1}, "mean_difference": -0.039, "mean_absolute_difference_as_percent_of_the_mean_size": 11.7, "mean_absolute_difference_in_changes_between_members_as_percent_of_their_mean_size": 73.8}, "LDA against r²SCAN+rVV10": {"on_each_member's_sign": {"agree": 3, "disagree": 0}, "on_each_pair's_order": {"agree": 2, "disagree": 0, "too_close_to_tell": 1}, "mean_difference": -0.0137, "mean_absolute_difference_as_percent_of_the_mean_size": 11.8, "mean_absolute_difference_in_changes_between_members_as_percent_of_their_mean_size": 109.8}, "one-shot HSE06 against r²SCAN+rVV10": {"on_each_member's_sign": {"agree": 3, "disagree": 0}, "on_each_pair's_order": {"agree": 2, "disagree": 0, "too_close_to_tell": 1}, "mean_difference": 0.114, "mean_absolute_difference_as_percent_of_the_mean_size": 27.5, "mean_absolute_difference_in_changes_between_members_as_percent_of_their_mean_size": 36.1}}}, {"quantity": "the mean surface stress, in N/m", "methods_and_checks": ["Single points, in VASP unless another code is named, on r²SCAN+rVV10 structures that the learned potential PET-MAD searched, at 0 K with static nuclei. One-shot HSE06 is HSE06's energy and levels on r²SCAN+rVV10's orbitals, without self-consistency. It hasn't been checked against measurements. A search with twice the effort, from another seed, found a lower form, by over 0.02 J/m², in 3 of 34 films with an ending or moved ions that keep their phase. The largest gain was 0.09 J/m², or 8% of their mean surface energy. The records give the forms so found, but a film with no such start may have missed as much."], "members": [{"member": "HfO2", "r²SCAN+rVV10": 3.55}, {"member": "ZrO2", "r²SCAN+rVV10": 3.21}, {"member": "Hf0.5Zr0.5O2", "r²SCAN+rVV10": 3.98}]}, {"quantity": "the vacuum's level beside the polarisation's negative face, over that beside its positive one, in eV", "methods_and_checks": ["Single points, in VASP unless another code is named, on r²SCAN+rVV10 structures that the learned potential PET-MAD searched, at 0 K with static nuclei. One-shot HSE06 is HSE06's energy and levels on r²SCAN+rVV10's orbitals, without self-consistency. It hasn't been checked against measurements. A search with twice the effort, from another seed, found a lower form, by over 0.02 J/m², in 3 of 34 films with an ending or moved ions that keep their phase. The largest gain was 0.09 J/m², or 8% of their mean surface energy. The records give the forms so found, but a film with no such start may have missed as much."], "members": [{"member": "HfO2", "r²SCAN+rVV10": -0.36, "r²SCAN": -0.36, "PBEsol": -0.33, "LDA": -0.32}, {"member": "ZrO2", "r²SCAN+rVV10": -0.23, "r²SCAN": -0.23, "PBEsol": -0.21, "LDA": -0.21}, {"member": "Hf0.5Zr0.5O2", "r²SCAN+rVV10": -0.18, "r²SCAN": -0.18, "PBEsol": -0.16, "LDA": -0.15}], "agreement": {"margin": 0.05, "all methods": {"on_each_member's_sign": {"agree": 3, "disagree": 0}, "on_each_pair's_order": {"agree": 2, "disagree": 0, "too_close_to_tell": 1}}, "r²SCAN against r²SCAN+rVV10": {"on_each_member's_sign": {"agree": 3, "disagree": 0}, "on_each_pair's_order": {"agree": 2, "disagree": 0, "too_close_to_tell": 1}, "mean_difference": 0.0, "mean_absolute_difference_as_percent_of_the_mean_size": 0.0, "mean_absolute_difference_in_changes_between_members_as_percent_of_their_mean_size": 0.0}, "PBEsol against r²SCAN+rVV10": {"on_each_member's_sign": {"agree": 3, "disagree": 0}, "on_each_pair's_order": {"agree": 2, "disagree": 0, "too_close_to_tell": 1}, "mean_difference": 0.0233, "mean_absolute_difference_as_percent_of_the_mean_size": 9.1, "mean_absolute_difference_in_changes_between_members_as_percent_of_their_mean_size": 5.6}, "LDA against r²SCAN+rVV10": {"on_each_member's_sign": {"agree": 3, "disagree": 0}, "on_each_pair's_order": {"agree": 2, "disagree": 0, "too_close_to_tell": 1}, "mean_difference": 0.03, "mean_absolute_difference_as_percent_of_the_mean_size": 11.7, "mean_absolute_difference_in_changes_between_members_as_percent_of_their_mean_size": 11.1}}}, {"quantity": "the polar shift in the film's middle, as a percentage of the crystal's", "methods_and_checks": ["Single points, in VASP unless another code is named, on r²SCAN+rVV10 structures that the learned potential PET-MAD searched, at 0 K with static nuclei. One-shot HSE06 is HSE06's energy and levels on r²SCAN+rVV10's orbitals, without self-consistency. It hasn't been checked against measurements. A search with twice the effort, from another seed, found a lower form, by over 0.02 J/m², in 3 of 34 films with an ending or moved ions that keep their phase. The largest gain was 0.09 J/m², or 8% of their mean surface energy. The records give the forms so found, but a film with no such start may have missed as much."], "members": [{"member": "HfO2", "r²SCAN+rVV10": 106.0}, {"member": "ZrO2", "r²SCAN+rVV10": 106.0}, {"member": "Hf0.5Zr0.5O2", "r²SCAN+rVV10": 105.0}]}]}